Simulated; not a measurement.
{"formula": "RbSmP4O12", "space_group": "C2/c", "property": "effective masses", "method": {"name": "r²SCAN without spin–orbit coupling or phonons, as the bare bands' conductivity masses, averaged over each edge's carriers at 300 K", "program": "Our DFT code and BoltzTraP2 26.3.1"}, "notes": ["A carrier's mass is the harmonic mean over directions.", "The distance to the next band is the least at one k-point, among the states within 0.1 eV of the edge.", "Real 4f levels, which are left out, can lie within the gap, and then take the place of a band edge.", "The remaining notes are on the crystal's structure and ground state.", "Sm is calculated as trivalent, with its 4f electrons held in the core, so their moment and levels are left out. Its PAW file is pslibrary's, regenerated with an added f projector that was set by agreement with VASP.", "Sm's empty 4f level may really lie below the conduction band, and narrow the gap.", "The gap in r²SCAN is usually too narrow, unless a real 4f level lies inside it."], "caution": "Some of these results are doubtful; see the notes after them.", "structure": {"cell": {"a": 7.867, "b": 12.746, "c": 10.599, "beta": 111.23}, "sites": [["Rb", "4e", 0, 0.1869, 0.25], ["Sm", "4e", 0, 0.8784, 0.25], ["P", "8f", 0.0391, 0.3337, 0.9909], ["P", "8f", 0.2181, 0.4766, 0.4407], ["O", "8f", 0.0608, 0.2517, 0.6087], ["O", "8f", 0.0668, 0.4322, 0.908], ["O", "8f", 0.1009, 0.3741, 0.4405], ["O", "8f", 0.1454, 0.0072, 0.4203], ["O", "8f", 0.2081, 0.3045, 0.1057], ["O", "8f", 0.2236, 0.0337, 0.6767]], "relaxed_in": "r²SCAN", "starting_structure": "a measured one from the Crystallography Open Database"}, "values": {"electron_mass_mₑ": 0.52, "electron_masses_by_direction_mₑ": {"along b": 0.49, "at 16° from [10−1]": 0.52, "along [101]": 0.56}, "electron_density_of_states_mass_mₑ": 0.52, "effective_density_of_conduction_states_at_300_K_per_cm3": 9.3e+18, "conduction_bottom_at": "Γ", "distance_to_the_next_conduction_band_eV": 0.48, "hole_mass_mₑ": 12, "hole_masses_by_direction_mₑ": {"at 5° from c": 5.7, "at 5° from the normal to the bc plane": 25, "along b": 42}, "hole_density_of_states_mass_mₑ": 14, "effective_density_of_valence_states_at_300_K_per_cm3": 1.3e+21, "valence_top_at": "Γ", "distance_to_the_next_valence_band_eV": 0.0}, "ground_state": {"method": "r²SCAN", "program": "our DFT code", "energy_above_hull_meV_per_atom": 0, "magnetic_order_without_4f_moments": "none"}, "notes_on_the_results": {"on_the_method": {"known_error": "We have no test on bands as narrow as its holes', whose masses depend strongly on the functional, and whose real carriers often hop as small polarons."}}, "run_times": {"this_property": ["Our DFT code, r²SCAN single point with band energies, 5 runs (36 atoms, 3×3×3 k-mesh): from 14 s (bands at 42 k-points) to 52 s (bands at 260 k-points) on 16 vCPUs (AMD EPYC), summing to 3.1 min.", "BoltzTraP2, band interpolation and Boltzmann transport (36 atoms, 7 bands, 436 irreducible k-points): 7 s on 4 vCPUs (AMD EPYC).", "Together these used 51 vCPU-minutes."]}}